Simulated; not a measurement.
{"material": "amorphous Sc₀.₇Al₀.₃O₁.₅ on SiGe₃", "family": "amorphous insulators on silicon, germanium and other cubic channels", "design": {"channel": "SiGe3", "host": "Sc", "guest": "Al", "share": 0.3, "nitrogen": 0}, "what": "one periodic stack of amorphous Sc₀.₇Al₀.₃O₁.₅ and SiGe₃(001), with two interfaces", "formula": "Al16Sc38Ge64O97Si24", "method": "A stack is periodic, with two abrupt interfaces on SiGe₃(001), and has no native oxide, interlayer, hydrogen or fixed charge. The insulator has just enough extra anions to take the electrons of the faces' cut bonds. The channel is an unstrained, ordered cell of eight atoms, and not a random alloy. The insulator was melted and quenched between the faces by the learned potential PET-MAD, with every mass set to 25 u, under restraints that keep the channel whole, its back bonds free of anions, the anions apart and the film unpolarised. Then r²SCAN relaxed it for up to about eight steps at one k-point, with the channel's inner planes held, and lined up the two sides by the potentials at their atoms. The insulator's edges are medians over 6 cells of the glass alone, which PET-MAD quenched and r²SCAN relaxed. They are from PBE0 with 1/ε∞ of exact exchange, in one snapshot of PET-MAD's zero-point and 300 K vibrations. The channel's edges are HSE06's at r²SCAN's lattice, with the valence edge raised as spin–orbit coupling raises r²SCAN's. The code is our DFT code, but for the channel's lattice and spin–orbit shift and the glass's ε∞, which are VASP's.", "check_against_measurements": {"summary": "This method failed its check, against internal photoemission from one group on 12 channels and photoemission from seven groups on silicon. Between channels, a change in the insulator's conduction edge over the channel's valence edge was 0.68 eV off (root mean square), where 0.5 was allowed and predicting no change gives 0.70. A change of insulator was 0.69 eV off for electrons, against 0.64, and 0.87 for holes, against 0.92. Without silica, both were about twice as far off as predicting no change. Against internal photoemission, the conduction edges of insulators other than silica lay 0.5 eV too low on silicon, on average, and 0.5 eV too high on germanium. Barriers for holes were 0.7 eV too high on average, and Al₂O₃'s and HfO₂'s on silicon 0.9 to 2.3 eV too high. Nine of the alloy channels weren't compared, SiGe among them. The channel's gap, which the barrier for electrons subtracts, is unchecked, as are the density, the permittivity and the bonds.", "properties": {}}, "caveats": ["The potential feels no long-range field, and it sets where the ions near the interface end up, and so the interface's dipole. Melting eight pairs again in r²SCAN moved their mean barriers by up to 0.7 eV, and the standard errors leave that out.", "A stack has a gap if r²SCAN gives it over 0.3 eV at its one k-point. The others are averaged in, and the mean is unsound if they are the majority.", "By our own rule, a cell is partly crystallised if its cations' strongest Bragg peak is over half a perfect crystal's. Glassy ones have 0.15 to 0.4 of it, and some lie between.", "The hybrid's gaps of these glasses can miss those of real films by about 2 eV either way. Silica's is 9.9 eV against a measured 8.9 (Afanas'ev and Stesmans, 2000)."], "this_stack": {"electron_barrier_ev": 2.893, "hole_barrier_ev": 2.587, "r2scan_gap_at_one_k_point_ev": 1.293}, "mean_of_all_stacks": {"electron_barrier_ev": 2.578, "hole_barrier_ev": 2.902, "percent_with_a_gap": 90.0}, "partly_crystallised": false, "strongest_bragg_peak_of_the_cations": 0.191, "mean_atom_of_the_channel_faces": {"bonds_to_insulator_anions": 2.0, "bonds_to_insulator_cations": 0.0, "bonds_along_the_face": 0.0, "share_with_under_four_bonds": 0.0}, "largest_force_left_ev_angstrom": 0.173, "quench_ps": 13.8, "structure_from_learned_potential": {"lattice_angstrom": [[11.229, 0.0, 0.0], [0.0, 11.229, 0.0], [0.0, 0.0, 31.149]], "sites_fractional": [["Ge", 0.0277, 0.0168, 0.4414], ["Ge", 0.2264, 0.2418, 0.4431], ["Ge", 0.0181, 0.5119, 0.4438], ["Ge", 0.2128, 0.731, 0.4528], ["Ge", 0.4907, 0.0338, 0.4562], ["Ge", 0.718, 0.2369, 0.4554], ["Ge", 0.5224, 0.5197, 0.4478], ["Ge", 0.7339, 0.7548, 0.4476], ["Ge", 0.371, 0.1301, 0.4021], ["Ge", 0.3658, 0.6249, 0.4083], ["Ge", 0.8644, 0.1288, 0.4087], ["Ge", 0.8742, 0.6334, 0.4049], ["Si", 0.1212, 0.3775, 0.3981], ["Si", 0.133, 0.8749, 0.3995], ["Si", 0.6295, 0.377, 0.405], ["Si", 0.6109, 0.8917, 0.4085], ["Si", 0.255, 0.9997, 0.3586], ["Si", 0.2521, 0.4995, 0.36], ["Si", 0.745, 0.9994, 0.3629], ["Si", 0.7526, 0.5011, 0.3616], ["Ge", 0.9921, 0.2484, 0.3601], ["Ge", 0.0008, 0.7527, 0.3592], ["Ge", 0.5029, 0.2552, 0.3604], ["Ge", 0.497, 0.7544, 0.3635], ["Ge", 0.1264, 0.1236, 0.3154], ["Ge", 0.3736, 0.3764, 0.3154], ["Ge", 0.1264, 0.6236, 0.3154], ["Ge", 0.3736, 0.8764, 0.3154], ["Ge", 0.6264, 0.1236, 0.3154], ["Ge", 0.8736, 0.3764, 0.3154], ["Ge", 0.6264, 0.6236, 0.3154], ["Ge", 0.8736, 0.8764, 0.3154], ["Ge", 0.0014, 0.9986, 0.2694], ["Ge", 0.2486, 0.2514, 0.2694], ["Ge", 0.0014, 0.4986, 0.2694], ["Ge", 0.2486, 0.7514, 0.2694], ["Ge", 0.5014, 0.9986, 0.2694], ["Ge", 0.7486, 0.2514, 0.2694], ["Ge", 0.5014, 0.4986, 0.2694], ["Ge", 0.7486, 0.7514, 0.2694], ["Ge", 0.3736, 0.1236, 0.2243], ["Ge", 0.3736, 0.6236, 0.2243], ["Ge", 0.8736, 0.1236, 0.2243], ["Ge", 0.8736, 0.6236, 0.2243], ["Si", 0.1264, 0.3764, 0.2243], ["Si", 0.1264, 0.8764, 0.2243], ["Si", 0.6264, 0.3764, 0.2243], ["Si", 0.6264, 0.8764, 0.2243], ["Si", 0.2486, 0.9986, 0.1802], ["Si", 0.2486, 0.4986, 0.1802], ["Si", 0.7486, 0.9986, 0.1802], ["Si", 0.7486, 0.4986, 0.1802], ["Ge", 0.0014, 0.2514, 0.1802], ["Ge", 0.0014, 0.7514, 0.1802], ["Ge", 0.5014, 0.2514, 0.1802], ["Ge", 0.5014, 0.7514, 0.1802], ["Ge", 0.1264, 0.1236, 0.1352], ["Ge", 0.3736, 0.3764, 0.1352], ["Ge", 0.1264, 0.6236, 0.1352], ["Ge", 0.3736, 0.8764, 0.1352], ["Ge", 0.6264, 0.1236, 0.1352], ["Ge", 0.8736, 0.3764, 0.1352], ["Ge", 0.6264, 0.6236, 0.1352], ["Ge", 0.8736, 0.8764, 0.1352], ["Ge", 0.0094, 0.9876, 0.09], ["Ge", 0.2595, 0.2468, 0.0864], ["Ge", 0.002, 0.496, 0.0866], ["Ge", 0.2604, 0.7442, 0.0891], ["Ge", 0.5008, 0.9998, 0.0859], ["Ge", 0.7563, 0.2476, 0.0884], ["Ge", 0.4999, 0.4982, 0.0866], ["Ge", 0.754, 0.7522, 0.0877], ["Ge", 0.3859, 0.1275, 0.0344], ["Ge", 0.3735, 0.6217, 0.038], ["Ge", 0.88, 0.1055, 0.0463], ["Ge", 0.8786, 0.6275, 0.0403], ["Si", 0.1357, 0.3717, 0.043], ["Si", 0.1425, 0.8696, 0.0456], ["Si", 0.6397, 0.3831, 0.0444], ["Si", 0.6338, 0.8798, 0.0427], ["Si", 0.2332, 0.0096, 0.9978], ["Si", 0.2291, 0.5089, 0.9947], ["Si", 0.7463, 0.0087, 0.9969], ["Si", 0.7344, 0.5243, 0.9969], ["Ge", 0.0233, 0.2172, 0.0046], ["Ge", 0.0362, 0.7332, 0.9971], ["Ge", 0.5551, 0.2453, 0.9924], ["Ge", 0.5313, 0.7367, 0.9974], ["Sc", 0.1542, 0.4081, 0.6937], ["Sc", 0.534, 0.1741, 0.7592], ["O", 0.6594, 0.6556, 0.5915], ["Al", 0.2749, 0.151, 0.8685], ["O", 0.5962, 0.3099, 0.9435], ["O", 0.6947, 0.2181, 0.7775], ["Sc", 0.3831, 0.0362, 0.6781], ["O", 0.6549, 0.7662, 0.6681], ["Sc", 0.6302, 0.6391, 0.5305], ["Sc", 0.4283, 0.0842, 0.5674], ["Sc", 0.0513, 0.6796, 0.6871], ["O", 0.6254, 0.6652, 0.8763], ["O", 0.9549, 0.0999, 0.7171], ["O", 0.119, 0.0941, 0.98], ["O", 0.6091, 0.9342, 0.8776], ["O", 0.401, 0.7179, 0.6293], ["O", 0.2913, 0.3453, 0.4775], ["O", 0.4534, 0.4191, 0.6298], ["Al", 0.477, 0.3264, 0.8503], ["Sc", 0.1064, 0.6186, 0.5516], ["Sc", 0.9779, 0.4572, 0.9315], ["O", 0.3054, 0.7845, 0.7774], ["Sc", 0.8361, 0.6546, 0.5929], ["Sc", 0.0738, 0.9686, 0.9226], ["O", 0.1211, 0.938, 0.7744], ["O", 0.6087, 0.1303, 0.4735], ["Sc", 0.3257, 0.5557, 0.6277], ["Al", 0.321, 0.9107, 0.901], ["O", 0.2066, 0.9971, 0.6663], ["Sc", 0.2614, 0.2516, 0.7671], ["Al", 0.2962, 0.4356, 0.9002], ["Al", 0.985, 0.113, 0.5719], ["O", 0.5645, 0.0996, 0.7003], ["Sc", 0.1403, 0.9078, 0.6147], ["Sc", 0.3367, 0.7621, 0.5641], ["O", 0.8146, 0.8243, 0.8483], ["O", 0.75, 0.0045, 0.6629], ["O", 0.7494, 0.2886, 0.5074], ["Sc", 0.6597, 0.632, 0.7082], ["O", 0.8734, 0.3561, 0.8837], ["O", 0.8701, 0.3486, 0.7863], ["Sc", 0.7728, 0.2711, 0.9341], ["Al", 0.1339, 0.7769, 0.7716], ["O", 0.1021, 0.2834, 0.7392], ["Sc", 0.8742, 0.1829, 0.6627], ["Al", 0.7393, 0.358, 0.75], ["Sc", 0.0813, 0.0289, 0.8311], ["O", 0.2172, 0.5841, 0.676], ["O", 0.2242, 0.3701, 0.6274], ["O", 0.7551, 0.7887, 0.5021], ["O", 0.3282, 0.2937, 0.873], ["O", 0.1446, 0.1127, 0.4681], ["O", 0.4289, 0.8926, 0.7178], ["O", 0.4127, 0.1604, 0.6323], ["Al", 0.3604, 0.2976, 0.6155], ["O", 0.3957, 0.0291, 0.502], ["O", 0.7975, 0.9487, 0.9541], ["O", 0.5057, 0.8047, 0.9478], ["Sc", 0.7394, 0.2718, 0.8374], ["O", 0.1187, 0.6113, 0.475], ["O", 0.2969, 0.5635, 0.5601], ["O", 0.628, 0.4154, 0.833], ["O", 0.3867, 0.2668, 0.5603], ["O", 0.0658, 0.4461, 0.8197], ["O", 0.9806, 0.7363, 0.7521], ["Sc", 0.6048, 0.3679, 0.66], ["Sc", 0.8172, 0.664, 0.8727], ["O", 0.934, 0.609, 0.6442], ["Sc", 0.8855, 0.402, 0.5348], ["O", 0.0008, 0.3358, 0.6514], ["O", 0.1333, 0.678, 0.8164], ["O", 0.4279, 0.3091, 0.7935], ["O", 0.9777, 0.5988, 0.8908], ["O", 0.6952, 0.2256, 0.6342], ["Al", 0.1025, 0.5618, 0.8569], ["O", 0.0228, 0.8184, 0.951], ["O", 0.064, 0.9665, 0.5604], ["O", 0.9464, 0.279, 0.9606], ["O", 0.962, 0.7078, 0.5472], ["O", 0.1106, 0.5874, 0.9778], ["O", 0.6795, 0.1346, 0.9832], ["Sc", 0.6186, 0.9077, 0.7043], ["O", 0.2962, 0.947, 0.5737], ["O", 0.6274, 0.6372, 0.4589], ["O", 0.5993, 0.0803, 0.5794], ["O", 0.3878, 0.0479, 0.885], ["O", 0.6947, 0.7905, 0.7476], ["O", 0.0178, 0.9141, 0.4836], ["Al", 0.552, 0.5437, 0.8516], ["O", 0.7838, 0.5162, 0.7368], ["O", 0.6388, 0.6244, 0.9817], ["O", 0.1252, 0.1492, 0.8833], ["O", 0.4812, 0.6084, 0.7159], ["Al", 0.0802, 0.3319, 0.6009], ["O", 0.3417, 0.1193, 0.7353], ["O", 0.1751, 0.7892, 0.7135], ["O", 0.1203, 0.4047, 0.8997], ["O", 0.5204, 0.9517, 0.6412], ["Sc", 0.4503, 0.4637, 0.7557], ["O", 0.822, 0.842, 0.5944], ["Sc", 0.349, 0.7344, 0.7098], ["O", 0.8341, 0.2989, 0.709], ["O", 0.3019, 0.4466, 0.9571], ["O", 0.7095, 0.5008, 0.6584], ["Al", 0.5236, 0.0488, 0.8542], ["O", 0.8337, 0.6139, 0.814], ["O", 0.5082, 0.4953, 0.5044], ["Sc", 0.8305, 0.7732, 0.7861], ["Sc", 0.8979, 0.8734, 0.5341], ["Al", 0.6152, 0.0846, 0.6411], ["Al", 0.868, 0.9261, 0.638], ["O", 0.4026, 0.801, 0.8727], ["Sc", 0.3617, 0.4157, 0.5278], ["Sc", 0.7404, 0.1725, 0.558], ["O", 0.1846, 0.9157, 0.8744], ["Sc", 0.337, 0.9698, 0.7759], ["Sc", 0.1962, 0.9734, 0.5173], ["O", 0.2513, 0.5711, 0.8746], ["O", 0.9519, 0.4083, 0.4766], ["Sc", 0.0256, 0.2969, 0.856], ["O", 0.9605, 0.9849, 0.8764], ["O", 0.044, 0.457, 0.5671], ["O", 0.8903, 0.2571, 0.5786], ["O", 0.171, 0.7387, 0.5966], ["O", 0.4549, 0.5829, 0.808], ["O", 0.5031, 0.7674, 0.5479], ["Sc", 0.076, 0.9673, 0.7092], ["O", 0.2449, 0.7979, 0.5036], ["O", 0.9929, 0.1684, 0.8074], ["Sc", 0.9447, 0.5153, 0.7778], ["O", 0.8005, 0.4696, 0.9552], ["O", 0.7703, 0.1504, 0.8865], ["O", 0.587, 0.368, 0.7261], ["O", 0.4547, 0.4598, 0.883], ["Sc", 0.5634, 0.7879, 0.6131], ["O", 0.8593, 0.0555, 0.5397], ["O", 0.9538, 0.0564, 0.6248], ["O", 0.2534, 0.111, 0.8135], ["O", 0.4951, 0.0233, 0.7983], ["Sc", 0.8796, 0.4643, 0.6782], ["Al", 0.5495, 0.795, 0.8943], ["Sc", 0.7899, 0.9743, 0.8902], ["O", 0.5652, 0.1976, 0.8531], ["Sc", 0.3208, 0.6851, 0.8319], ["O", 0.0215, 0.5141, 0.7174], ["O", 0.993, 0.8573, 0.6641], ["O", 0.115, 0.2006, 0.5728], ["Al", 0.9583, 0.2266, 0.7549], ["O", 0.3071, 0.3948, 0.7279], ["O", 0.2672, 0.9396, 0.9536], ["O", 0.7844, 0.5376, 0.5422]]}, "structure_after_r2scan": {"lattice_angstrom": [[11.229, 0.0, 0.0], [0.0, 11.229, 0.0], [0.0, 0.0, 31.149]], "sites_fractional": [["Ge", 0.0231, 0.0184, 0.4414], ["Ge", 0.2262, 0.242, 0.4446], ["Ge", 0.021, 0.5221, 0.4463], ["Ge", 0.2137, 0.7499, 0.4467], ["Ge", 0.5075, 0.0317, 0.458], ["Ge", 0.7237, 0.2428, 0.4462], ["Ge", 0.5125, 0.5139, 0.451], ["Ge", 0.7246, 0.745, 0.4505], ["Ge", 0.3728, 0.1264, 0.4058], ["Ge", 0.3649, 0.627, 0.4091], ["Ge", 0.8671, 0.1281, 0.4054], ["Ge", 0.8685, 0.6305, 0.4072], ["Si", 0.1193, 0.3792, 0.4013], ["Si", 0.1248, 0.8825, 0.3966], ["Si", 0.619, 0.3815, 0.4031], ["Si", 0.616, 0.8877, 0.4094], ["Si", 0.2565, 0.002, 0.3584], ["Si", 0.2506, 0.4997, 0.3607], ["Si", 0.7456, 0.9972, 0.3618], ["Si", 0.7503, 0.501, 0.361], ["Ge", 0.9961, 0.2509, 0.3595], ["Ge", 0.9959, 0.7495, 0.3592], ["Ge", 0.4986, 0.2516, 0.36], ["Ge", 0.4984, 0.7533, 0.3634], ["Ge", 0.1264, 0.1236, 0.3154], ["Ge", 0.3736, 0.3764, 0.3154], ["Ge", 0.1264, 0.6236, 0.3154], ["Ge", 0.3736, 0.8764, 0.3154], ["Ge", 0.6264, 0.1236, 0.3154], ["Ge", 0.8736, 0.3764, 0.3154], ["Ge", 0.6264, 0.6236, 0.3154], ["Ge", 0.8736, 0.8764, 0.3154], ["Ge", 0.0014, 0.9986, 0.2694], ["Ge", 0.2486, 0.2514, 0.2694], ["Ge", 0.0014, 0.4986, 0.2694], ["Ge", 0.2486, 0.7514, 0.2694], ["Ge", 0.5014, 0.9986, 0.2694], ["Ge", 0.7486, 0.2514, 0.2694], ["Ge", 0.5014, 0.4986, 0.2694], ["Ge", 0.7486, 0.7514, 0.2694], ["Ge", 0.3736, 0.1236, 0.2243], ["Ge", 0.3736, 0.6236, 0.2243], ["Ge", 0.8736, 0.1236, 0.2243], ["Ge", 0.8736, 0.6236, 0.2243], ["Si", 0.1264, 0.3764, 0.2243], ["Si", 0.1264, 0.8764, 0.2243], ["Si", 0.6264, 0.3764, 0.2243], ["Si", 0.6264, 0.8764, 0.2243], ["Si", 0.2486, 0.9986, 0.1802], ["Si", 0.2486, 0.4986, 0.1802], ["Si", 0.7486, 0.9986, 0.1802], ["Si", 0.7486, 0.4986, 0.1802], ["Ge", 0.0014, 0.2514, 0.1802], ["Ge", 0.0014, 0.7514, 0.1802], ["Ge", 0.5014, 0.2514, 0.1802], ["Ge", 0.5014, 0.7514, 0.1802], ["Ge", 0.1264, 0.1236, 0.1352], ["Ge", 0.3736, 0.3764, 0.1352], ["Ge", 0.1264, 0.6236, 0.1352], ["Ge", 0.3736, 0.8764, 0.1352], ["Ge", 0.6264, 0.1236, 0.1352], ["Ge", 0.8736, 0.3764, 0.1352], ["Ge", 0.6264, 0.6236, 0.1352], ["Ge", 0.8736, 0.8764, 0.1352], ["Ge", 0.0079, 0.9883, 0.0917], ["Ge", 0.257, 0.2466, 0.0873], ["Ge", 0.9998, 0.4965, 0.0885], ["Ge", 0.2587, 0.7446, 0.0899], ["Ge", 0.498, 0.0005, 0.0869], ["Ge", 0.755, 0.2466, 0.0902], ["Ge", 0.4972, 0.4991, 0.0884], ["Ge", 0.7527, 0.7516, 0.0894], ["Ge", 0.3766, 0.1229, 0.035], ["Ge", 0.3679, 0.6177, 0.0393], ["Ge", 0.8753, 0.1036, 0.0485], ["Ge", 0.8741, 0.625, 0.0428], ["Si", 0.1281, 0.3697, 0.0454], ["Si", 0.1356, 0.8679, 0.0478], ["Si", 0.6328, 0.3783, 0.0481], ["Si", 0.6297, 0.8768, 0.0455], ["Si", 0.22, 0.0061, 0.9994], ["Si", 0.2171, 0.5078, 0.9981], ["Si", 0.7389, 0.0075, 0.0004], ["Si", 0.7261, 0.5191, 0.0026], ["Ge", 0.015, 0.2165, 0.0072], ["Ge", 0.0275, 0.7335, 0.0007], ["Ge", 0.5442, 0.2429, 0.9974], ["Ge", 0.5259, 0.734, 0.0019], ["Sc", 0.1312, 0.3978, 0.6963], ["Sc", 0.5112, 0.1676, 0.7606], ["O", 0.6507, 0.6751, 0.5944], ["Al", 0.2499, 0.1453, 0.8705], ["O", 0.5815, 0.3047, 0.9481], ["O", 0.669, 0.2009, 0.7839], ["Sc", 0.3679, 0.036, 0.6805], ["O", 0.6006, 0.7611, 0.6734], ["Sc", 0.6174, 0.6301, 0.535], ["Sc", 0.4289, 0.066, 0.5715], ["Sc", 0.0244, 0.6645, 0.6902], ["O", 0.6047, 0.6578, 0.8799], ["O", 0.939, 0.0702, 0.7175], ["O", 0.1081, 0.0934, 0.9832], ["O", 0.5869, 0.9304, 0.8808], ["O", 0.3727, 0.7096, 0.6437], ["O", 0.2907, 0.333, 0.483], ["O", 0.4107, 0.427, 0.6225], ["Al", 0.451, 0.3211, 0.8555], ["Sc", 0.0816, 0.5776, 0.5433], ["Sc", 0.9565, 0.4498, 0.9325], ["O", 0.2902, 0.7844, 0.783], ["Sc", 0.8258, 0.6503, 0.5951], ["Sc", 0.051, 0.9646, 0.9235], ["O", 0.1141, 0.9327, 0.7749], ["O", 0.6268, 0.1345, 0.4728], ["Sc", 0.2815, 0.5716, 0.6216], ["Al", 0.2965, 0.904, 0.9025], ["O", 0.1965, 0.9789, 0.6669], ["Sc", 0.2417, 0.2462, 0.7701], ["Al", 0.266, 0.429, 0.9027], ["Al", 0.9441, 0.1066, 0.5729], ["O", 0.5485, 0.0754, 0.7045], ["Sc", 0.1352, 0.8843, 0.6152], ["Sc", 0.3046, 0.7639, 0.5491], ["O", 0.7908, 0.8179, 0.8505], ["O", 0.7246, 0.9848, 0.6634], ["O", 0.7717, 0.2972, 0.4954], ["Sc", 0.6387, 0.6201, 0.7095], ["O", 0.8516, 0.3515, 0.8896], ["O", 0.8207, 0.3552, 0.8019], ["Sc", 0.7578, 0.2647, 0.9389], ["Al", 0.1242, 0.7703, 0.772], ["O", 0.0858, 0.2641, 0.7395], ["Sc", 0.844, 0.1714, 0.6686], ["Al", 0.7162, 0.3383, 0.7564], ["Sc", 0.0612, 0.0203, 0.8316], ["O", 0.1648, 0.5606, 0.6676], ["O", 0.1901, 0.3274, 0.6354], ["O", 0.745, 0.7768, 0.5051], ["O", 0.3025, 0.2865, 0.8772], ["O", 0.1366, 0.1179, 0.4685], ["O", 0.4123, 0.8909, 0.7197], ["O", 0.422, 0.1887, 0.6475], ["Al", 0.3343, 0.2894, 0.6194], ["O", 0.4421, 0.0178, 0.5085], ["O", 0.79, 0.9532, 0.9567], ["O", 0.5052, 0.8019, 0.9525], ["Sc", 0.7083, 0.2671, 0.8433], ["O", 0.1207, 0.6345, 0.4696], ["O", 0.2662, 0.5423, 0.5529], ["O", 0.5941, 0.4095, 0.8381], ["O", 0.3556, 0.2371, 0.5662], ["O", 0.0434, 0.4335, 0.8215], ["O", 0.968, 0.7583, 0.7496], ["Sc", 0.5565, 0.3567, 0.6635], ["Sc", 0.7946, 0.6561, 0.8717], ["O", 0.8849, 0.6071, 0.6539], ["Sc", 0.8695, 0.3943, 0.5392], ["O", 0.9567, 0.3176, 0.6528], ["O", 0.1106, 0.6698, 0.8156], ["O", 0.4037, 0.2993, 0.7985], ["O", 0.9539, 0.5909, 0.8911], ["O", 0.6755, 0.2264, 0.6535], ["Al", 0.0761, 0.5575, 0.8556], ["O", 0.0063, 0.8157, 0.9546], ["O", 0.0403, 0.9548, 0.5665], ["O", 0.9324, 0.2721, 0.9641], ["O", 0.9556, 0.6933, 0.549], ["O", 0.1044, 0.5934, 0.9827], ["O", 0.668, 0.1321, 0.9896], ["Sc", 0.6059, 0.8996, 0.7106], ["O", 0.2757, 0.9409, 0.5709], ["O", 0.6155, 0.6321, 0.4632], ["O", 0.5978, 0.1093, 0.5836], ["O", 0.3612, 0.0404, 0.8866], ["O", 0.6864, 0.781, 0.7493], ["O", 0.011, 0.9244, 0.486], ["Al", 0.5229, 0.5381, 0.8573], ["O", 0.7553, 0.4947, 0.7396], ["O", 0.6308, 0.619, 0.988], ["O", 0.0998, 0.1386, 0.8848], ["O", 0.4674, 0.5952, 0.7235], ["Al", 0.053, 0.313, 0.6064], ["O", 0.3259, 0.1174, 0.7376], ["O", 0.168, 0.7624, 0.7151], ["O", 0.0962, 0.3901, 0.9022], ["O", 0.4838, 0.9646, 0.63], ["Sc", 0.4295, 0.455, 0.7625], ["O", 0.8204, 0.8353, 0.5943], ["Sc", 0.3483, 0.7286, 0.7093], ["O", 0.8345, 0.2781, 0.7235], ["O", 0.2789, 0.4409, 0.9595], ["O", 0.6696, 0.4857, 0.6634], ["Al", 0.4997, 0.0443, 0.8577], ["O", 0.8257, 0.6173, 0.8126], ["O", 0.5018, 0.4798, 0.507], ["Sc", 0.8221, 0.7771, 0.7876], ["Sc", 0.8916, 0.8593, 0.5353], ["Al", 0.5985, 0.0861, 0.6443], ["Al", 0.8529, 0.921, 0.6383], ["O", 0.3813, 0.7894, 0.8795], ["Sc", 0.3595, 0.3978, 0.5344], ["Sc", 0.7168, 0.1573, 0.5395], ["O", 0.1609, 0.9052, 0.8759], ["Sc", 0.3179, 0.9646, 0.7774], ["Sc", 0.1595, 0.9932, 0.5224], ["O", 0.2204, 0.5643, 0.8769], ["O", 0.9928, 0.4612, 0.4965], ["Sc", 0.997, 0.2887, 0.8575], ["O", 0.9391, 0.9762, 0.8767], ["O", 0.0135, 0.4471, 0.5792], ["O", 0.8401, 0.2419, 0.5738], ["O", 0.1745, 0.7199, 0.5914], ["O", 0.4276, 0.5771, 0.8137], ["O", 0.4708, 0.7361, 0.5527], ["Sc", 0.0626, 0.942, 0.7095], ["O", 0.2421, 0.8336, 0.494], ["O", 0.9676, 0.1597, 0.8076], ["Sc", 0.9128, 0.4918, 0.7804], ["O", 0.7876, 0.4602, 0.9613], ["O", 0.7526, 0.1451, 0.891], ["O", 0.5606, 0.3456, 0.7311], ["O", 0.4252, 0.4551, 0.8884], ["Sc", 0.5237, 0.7802, 0.6167], ["O", 0.8408, 0.0385, 0.5356], ["O", 0.9184, 0.0594, 0.6261], ["O", 0.229, 0.1068, 0.8157], ["O", 0.4727, 0.02, 0.8022], ["Sc", 0.8447, 0.4493, 0.6814], ["Al", 0.5309, 0.7898, 0.8977], ["Sc", 0.7692, 0.9699, 0.8922], ["O", 0.5386, 0.1927, 0.8613], ["Sc", 0.2959, 0.681, 0.8359], ["O", 0.9927, 0.5014, 0.7206], ["O", 0.9846, 0.8472, 0.6605], ["O", 0.0719, 0.1943, 0.5697], ["Al", 0.9499, 0.195, 0.7527], ["O", 0.2796, 0.4, 0.7343], ["O", 0.2493, 0.9341, 0.9556], ["O", 0.7618, 0.5249, 0.5493]]}, "definitions": "The barrier for holes is the channel's valence edge less the insulator's, and that for electrons is the insulator's conduction edge less the channel's. By our own rule, the glass's valence edge passes over one filled level for every 20 anions, which in oxides usually puts it 0.2 to 0.7 eV under the highest, and with nitrogen can put it further. Its conduction edge passes over up to as many empty levels that are spread over fewer than ten atoms.", "run_times": ["r²SCAN and HSE06 on the channel's crystal in our DFT code (8 atoms): 227 s on 16 vCPUs (AMD EPYC).", "melt, quench and vibrations of the glass with PET-MAD, 6 runs (110 atoms): 3,512 to 3,776 s each on 4 vCPUs (AMD EPYC).", "r²SCAN relaxation of the glass in our DFT code, 6 runs (110 atoms): 151 to 468 s each on 16 vCPUs (AMD EPYC).", "levels of the glass in our DFT code, once with HSE06 and twice with dielectric-dependent PBE0, 6 runs (110 atoms): 297 to 659 s each on 16 vCPUs (AMD EPYC, Intel Xeon).", "melt and quench of the insulator on the channel with PET-MAD, 10 runs (239 atoms): 476 to 1,317 s each on 16 vCPUs (AMD EPYC, Intel Xeon).", "r²SCAN relaxation of the stack in our DFT code, 10 runs (239 atoms): 188 to 323 s each on 16 vCPUs (AMD EPYC, Intel Xeon)."]}